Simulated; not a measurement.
{"formula": "Sc6As2Te3S", "space_group": "C2/m", "property": "orbital make-up of the electronic states", "method": {"name": "r²SCAN, with Löwdin's projections of the states", "program": "our DFT code", "known_error": "In our tests on 61 crystals, our DFT code and VASP agreed within 0.05 eV on a centre and 1 point on a share nine times in ten, but another choice of orbitals often changes a share by 10 to 60% of itself, and typically moves a centre by 0.1 eV, or by 0.3 for an early metal's d and 0.7 for a metal's p."}, "notes": ["Our DFT code projects the states on free atoms' orbitals, made orthogonal by Löwdin's method, and our own script averages over energy, so counts and shares are approximate.", "A shell's centre is the mean energy of the middle 80% of its filled states, over all its element's atoms, and its marks are the means around their 10% and 90% points. Its count includes its share of the bonds, so a formally empty shell has one too.", "Energies are from the Fermi level, and states are counted down to −17 eV. A shell may have gaps between its marks, so its centre is a mean and needn't be a level. Weight in a distant band can pull a mark far out, and the centre too.", "Densities of states are of both spins, and are converged to about 5%, except beside narrow peaks and in dips. Those at the Fermi level are averaged over about 0.1 eV, so beside a steep edge they take in its tail.", "The rest of the states lies in shells that aren't named, such as most elements' outer s, or in no orbital, as between the atoms. Most metals' empty p shells aren't projected on, so their neighbours' counts and shares take in part of that weight.", "The d shell of Sc is wide enough to take in part of the neighbours' states, so its weight in the filled states and at the Fermi level can be too high.", "These states are calculated without spin–orbit coupling, which would split Te 5p."], "structure": {"cell": {"a": 17.505, "b": 3.949, "c": 8.048, "beta": 105.01}, "sites": [["Sc", "4i", 0.1534, 0, 0.5986], ["Sc", "4i", 0.1737, 0, 0.0612], ["Sc", "4i", 0.4929, 0, 0.2814], ["As", "4i", 0.3336, 0, 0.169], ["Te", "2a", 0, 0, 0], ["Te", "4i", 0.3324, 0, 0.6662], ["S", "2c", 0, 0, 0.5]], "relaxed_in": "r²SCAN", "starting_structure": "a calculated one from the Alexandria database"}, "values": {"filled_shells": {"Sc 3d": {"electrons_per_atom": 1.9, "centre_eV": -2.93, "lower_mark_eV": null, "upper_mark_eV": -0.3}, "As 4s": {"electrons_per_atom": 1.6, "centre_eV": -11.63, "lower_mark_eV": -12.0, "upper_mark_eV": -10.9}, "As 4p": {"electrons_per_atom": 4.1, "centre_eV": -3.53, "lower_mark_eV": -5.2, "upper_mark_eV": -2.5}, "Te 5s": {"electrons_per_atom": 1.7, "centre_eV": -12.39, "lower_mark_eV": -13.0, "upper_mark_eV": -11.3}, "Te 5p": {"electrons_per_atom": 4.7, "centre_eV": -3.99, "lower_mark_eV": -5.6, "upper_mark_eV": -2.4}, "S 3p": {"electrons_per_atom": 4.7, "centre_eV": -5.68, "lower_mark_eV": -6.4, "upper_mark_eV": -4.3}}, "states_at_the_fermi_level_per_eV_per_atom": 0.44, "mean_states_per_eV_per_atom_in_ranges_from_the_fermi_level": {"−1.5 to 0 eV": 0.23, "−0.3 to 0 eV": 0.39, "0 to 0.3 eV": 0.49, "0 to 1.5 eV": 0.98}, "shares_at_the_fermi_level_percent": {"Sc 3d": 87, "Te 5p": 4, "As 4p": 2, "S 3p": 1, "the rest": 6}, "states_at_the_fermi_level_per_eV_per_atom_of_its_element": {"Sc 3d": 0.77, "As 4s": 0.005, "As 4p": 0.043, "Te 5s": 0.004, "Te 5p": 0.07, "S 3p": 0.032}}, "ground_state": {"method": "r²SCAN", "program": "our DFT code", "energy_above_hull_meV_per_atom": 46, "magnetic_order": "none"}, "notes_on_the_results": {"notes": ["Part of Sc 3d lies far down, among the s bands, which pull its lower mark down to −7.9 eV, so that isn't given as a value.", "Within 1.5 eV of the Fermi level the density of states, per eV and atom and averaged over about 0.1 eV, is highest (2.20) at the upper end of that range. Within 1.5 eV of the Fermi level it is lowest (0.039) at −1.40 eV."]}, "run_times": {"this_property": ["Our DFT code, r²SCAN single point with density of states (12 atoms, 405 k-points, 2,601-point k-mesh for the density of states): 92 s on 16 vCPUs (AMD EPYC)."]}}